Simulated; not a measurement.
{"formula": "CaZrS3", "space_group": "Pnma", "property": "point defect", "of": {"defect": "interstitial S"}, "method": {"name": "HSE06 supercell at one k-point, with the atoms held where r²SCAN left them after a search in PBEsol, and corrected for its size", "program": "VASP 6.6.1, with our DFT code for the band gap and the permittivities, and pydefect 0.10.1 for the correction"}, "notes": ["Charges from +6 to −2 were calculated, in a supercell of 60 atoms whose images lie 9.6 Å apart. There, at one mean-value k-point, away from Γ, VASP relaxed 30 defect structures with PBEsol, and then, with r²SCAN, the best at each charge that the defect held. A relaxation stops, often at its first step in the second functional, once it is predicted to gain under 4 meV more in the first or 8 meV in the second, and that gain is counted. One that runs out of steps may have up to 50 meV left. The size correction (after Kumagai and Oba) uses a static permittivity of 45 to 46 by axis.", "Only its likeliest places were calculated, so a lower one may have been missed. Only the nearest neighbours are listed, so longer bonds may be left out.", "The remaining notes are on the crystal's structure and ground state.", "The gap in r²SCAN is typically 20 to 30% too narrow, by our tests."], "caution": "Some of these results are doubtful; see the notes after them.", "values": {"host_band_gap_eV": 2.03, "stable_charges": null, "transition_levels": [{"charges": "+6/+2", "above_valence_band_eV": null, "below_conduction_band_eV": null}, {"charges": "+2/0", "above_valence_band_eV": null, "below_conduction_band_eV": null}, {"charges": "0/-2", "above_valence_band_eV": null, "below_conduction_band_eV": null}]}, "structure": {"cell": {"a": 7.056, "b": 9.623, "c": 6.556}, "sites": [["Ca", "4c", 0.0921, 0.25, 0.4671], ["Zr", "4a", 0, 0, 0], ["S", "4c", 0.4648, 0.25, 0.6253], ["S", "8d", 0.1904, 0.5635, 0.683]], "relaxed_in": "r²SCAN", "starting_structure": "a calculated one from the Materials Project"}, "ground_state": {"method": "r²SCAN", "program": "our DFT code", "energy_above_hull_meV_per_atom": 29, "magnetic_order": "none"}, "notes_on_the_results": {"notes": ["VASP then ran HSE06 on eight of the defect's structures and on the perfect cell, with the atoms held. Those are the states that were stable in r²SCAN or might become so, and the hybrid hasn't tested any other charge. The valence-band top is the perfect cell's highest level, moved by r²SCAN's step from its k-point to the true top, and the gap of 2.0 eV is HSE06's by our DFT code.", "The study in r²SCAN has these doubts. The closed shell at a charge of +4 came out unstable beside a stable open one, from whose structure it wasn't started. So a lower form or spin of it may have been missed, and its energy and levels aren't settled. The hybrid ran only on its structures, so a level beside a charge of +4 isn't settled here either.", "As the Fermi level rises through the gap, the defect's charge seems to go from +6 to +2, then 0, then −2. (+6/+2) isn't settled, and came out 0.23 eV above the valence-band top and 1.80 eV below the conduction-band bottom. It takes more than one electron at once (negative U), and there the charge +5 lies 0.20 eV higher, +4 lies 0.18 eV higher and +3 lies 0.20 eV higher. (+2/0) isn't settled, and came out 0.64 eV above the valence-band top and 1.38 eV below the conduction-band bottom. It takes more than one electron at once (negative U), and there the charge +1 lies 0.46 eV higher. (0/−2) isn't settled: at a charge of −1, the search for a trapped hole found only one that has at most a quarter of its orbital on any one atom, and whose depth this method can't give. Such a carrier can still be a small polaron that one atom shares with its neighbours. By r²SCAN or r²SCAN+rVV10, with the self-interaction taken out, most that we examined had over two thirds of their orbital on seven atoms. Whatever that state's energy, the charges 0 and −2 cross 1.96 eV above the valence-band top and 0.06 eV below the conduction-band bottom. The charge of 0 may not be stable at all, since the state at a charge of −1 may lie lower.", "Counting from the valence-band top, the study from r²SCAN's energies, in the same gap, has (+6/+3) at 0.14 eV; (+3/+2) at 0.17 eV; (+2/0) at 0.58 eV; (0/−2) unsettled at 1.93 eV. Not all of that study's levels are settled.", "At a charge of −2, it has 2 Zr at 2.54 to 2.58 Å, 2 Ca at 2.71 to 2.76 Å and 4 S at 2.71 to 3.02 Å, and 2 S atoms have moved 0.7 to 0.8 Å away from it. At a charge of 0, it has 1 S at 2.08 Å, and one S atom has moved 0.9 Å away from it. At a charge of +2, it has 1 S at 2.07 Å, and 3 S atoms have moved 0.6 to 0.8 Å off their sites. At a charge of +6, it has 2 S at 2.10 Å, and one S atom has moved 1.9 Å off its site.", "That near the valence-band top, and at so high a charge, (+6/+2) may not lie in the gap at all, given the error of the correction for the cell's size. At a charge of +6 the correction for the cell's size is 2.6 eV. It takes the charge as a point, and hasn't been tested here at so high a charge, so what rests on that state is less sure than usual."], "on_the_method": {"known_error": "This sort of defect wasn't checked systematically, but donors' levels deeper than 0.1 eV were 0.3 eV from measured ones on average, and anion vacancies' 0.5 eV."}}, "run_times": {"this_property": ["Our DFT code, r²SCAN single point (20 atoms, 24 k-points): 12 s on 4 vCPUs (AMD EPYC).", "Our DFT code, HSE06 single point with band energies (20 atoms, 24 k-points, bands at 5 k-points): 3.0 min on 16 vCPUs (AMD EPYC).", "Our DFT code, r²SCAN single point with band energies (20 atoms, 54 k-points, bands at 4 k-points): 20 s on 4 vCPUs (AMD EPYC).", "Our DFT code, r²SCAN DFPT Γ-point phonons, permittivity and Born charges with their ground state (20 atoms, 36 k-points, 210-point k-mesh for the density and further k-points of its own for the field's response): 2.6 min on 16 vCPUs (AMD EPYC).", "pydefect, finite-size charge corrections, 49 runs: 2 to 4 s each on 4 vCPUs, summing to 1.8 min.", "Its runs, timed or not, include those on the perfect crystal, and the semilocal search for the defect's structures."]}}